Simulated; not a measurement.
{"formula": "CaAlF5", "space_group": "Immm", "property": "band gap", "method": {"name": "HSE06, without phonons or spin–orbit coupling, but for the values that name the coupling", "program": "dft"}, "notes": ["Coordinates of k are in the reciprocal axes of the conventional cell."], "values": {"band_gap_eV": 9.46, "gap_type": "indirect", "valence_top_at": "zone-boundary point k = (0.5, 0.5, 0)", "conduction_bottom_at": "Γ", "least_direct_gap_eV": 9.52, "least_direct_gap_at": "Γ", "band_gap_with_spin_orbit_eV": 9.46}, "structure": {"cell": {"a": 3.684, "b": 6.4, "c": 7.917}, "sites": [["Ca", "2a", 0, 0, 0], ["Al", "2c", 0.5, 0.5, 0], ["F", "2d", 0.5, 0, 0.5], ["F", "4h", 0, 0.2843, 0.5], ["F", "4i", 0, 0, 0.2771]], "relaxed_in": "r²SCAN", "starting_structure": "a calculated one from the Alexandria database"}, "ground_state": {"method": "r²SCAN", "program": "dft", "energy_above_hull_meV_per_atom": 16, "band_gap_eV": 8.01, "magnetic_order": "none"}, "notes_on_the_results": {"notes": ["Spin–orbit coupling doesn't change the gap in r²SCAN on this structure, and so is taken not to change HSE06's.", "The remaining notes are on the crystal's structure and ground state.", "Another structure of this formula, a measured one (COD 1000300) in space group C2/c, lies 11 meV per atom below the crystal."], "on_the_method": {"known_error": "In our tests on 19 halides to which it gave over 6 eV, HSE06 was 2 eV narrower than the measured gap on average."}}, "run_times": {"this_property": ["HSE06 single point with band energies (7 atoms, 75 k-points, bands at 5 k-points): 8 s on 16 vCPUs (AMD EPYC).", "r²SCAN+SOC single point with band energies (7 atoms, 96 k-points, with a search for the band edges over many further k-points): 6 s on 16 vCPUs (AMD EPYC).", "Together these used 3.7 vCPU-minutes.", "Of these, the runs added for a study of the band edges with spin–orbit coupling (methods run: r²SCAN+SOC) used 96 vCPU-seconds.", "A calculation may also rest on runs that weren't added for it."]}}